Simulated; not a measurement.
{"formula": "GdRh", "space_group": "Pm-3m", "property": "the elastic constants, and the bulk, shear and Young's moduli, in HSE06", "method": {"name": "small strains in HSE06, starting from the crystal as relaxed in HSE06", "program": "dft", "run_in": "HSE06", "in_general": "The crystal is relaxed in HSE06, with D3 dispersion if its ground state is in HSE06+D3 or has layers, chains or molecules, and strained slightly along each independent direction, in its magnetic order. Each cell's atoms are relaxed on a coarse k-mesh, and r²SCAN's change of stress on a fine one corrects for that, except in magnetic, correlated or nearly gapless insulators. The moduli are Hill's means at 0 K. The DFT code relaxes the crystal and each strained cell's atoms, and gives the stresses. Our own scripts combine them and fit the constants."}, "caution": "Some of these results are doubtful; see the notes after them.", "structure": {"cell": {"a": 3.457}, "sites": [["Gd", "1a", 0, 0, 0], ["Rh", "1b", 0.5, 0.5, 0.5]], "relaxed_in": "HSE06", "starting_structure": "a measured one from the Crystallography Open Database"}, "values": {"bulk_modulus_in_HSE06_in_GPa": 103, "shear_modulus_in_HSE06_in_GPa": 37, "Young's_modulus_in_HSE06_in_GPa": 100}, "notes_on_the_results": {"notes": ["The DFT code strained the relaxed crystal in HSE06. Its largest moment is 7.13 μB. Its stresses are corrected for a coarse k-mesh by runs of r²SCAN. r²SCAN has next to no gap there, so that correction is rough. HSE06 is poor for d metals. In a magnetic alloy or element, HSE06 has several states of the d orbitals, and one of lower symmetry may lie below this one. In our tests in HSE06 one did in four of eight such metals, by 0.04 to 0.21 eV per atom.", "Elastic constants in GPa (atoms relaxed under strains of about 2%): C₁₁ = 160, C₁₂ = 74.5, C₄₄ = 34.1.", "A polycrystal, by Hill's mean: bulk modulus 103 GPa, shear modulus 37.4 GPa, Young's modulus 100 GPa, Poisson's ratio 0.34.", "With 1,372 k-points on the coarse mesh in place of 1,331, the bulk and shear moduli are 102 and 38.8 GPa, and single strains' stiffnesses move by up to 10%.", "Held at the hybrid's lattice and not its own, and with its atoms relaxed, r²SCAN gives a bulk modulus of 105 GPa and a shear modulus of 32.6 GPa."], "on_the_method": {"caveats": ["The DFT code strained the relaxed crystal in HSE06. Its largest moment is 7.13 μB. Its stresses are corrected for a coarse k-mesh by runs of r²SCAN.", "With 1,372 k-points on the coarse mesh in place of 1,331, the bulk and shear moduli are 102 and 38.8 GPa, and single strains' stiffnesses move by up to 10%.", "r²SCAN has next to no gap there, so that correction is rough. HSE06 is poor for d metals. In a magnetic alloy or element, HSE06 has several states of the d orbitals, and one of lower symmetry may lie below this one. In our tests in HSE06 one did in four of eight such metals, by 0.04 to 0.21 eV per atom."]}}, "run_times": {"this_calculation": ["r²SCAN relaxation in a fixed cell for the elastic constants, 3 runs (2 atoms, 24×24×24 k-mesh, spin-polarised, 1 step): 17 to 95 s each on 16 vCPUs, summing to 2.8 min.", "HSE06 relaxation in a fixed cell for the elastic constants, 3 runs (2 atoms, 11×11×11 k-mesh, spin-polarised, 1 step): 93 s to 4.0 min each on 16 vCPUs, summing to 7.9 min.", "r²SCAN single point for the elastic constants, 6 runs (2 atoms, spin-polarised): from 7 s (11×11×11 k-mesh) to 45 s (24×24×24 k-mesh) on 4 vCPUs (Intel Xeon), summing to 2.3 min.", "r²SCAN single point for the elastic constants, 2 runs (2 atoms, 24×24×24 k-mesh, spin-polarised): 50 s to 2.1 min each on 16 vCPUs (AMD EPYC).", "HSE06 single point for the elastic constants, 2 runs (2 atoms, 1,372 k-points, spin-polarised): 2.0 to 4.1 min each on 16 vCPUs.", "Together these used 5.4 vCPU-hours."]}}